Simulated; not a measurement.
{"formula": "Ca2PbCuF8", "space_group": "P-1", "property": "magnetic ground state among collinear orders", "method": {"name": "r²SCAN+U (U = 3 eV on Cu)", "program": "dft", "known_error": "It can choose the wrong order, or give one to a crystal that really has none, and on three antiferromagnets of divalent Cu in our tests, r²SCAN with a U made the strongest coupling 1.3 to 1.9 times the measured one. Its competing phases and elements may have used any of our builds. Put on one zero, their energies agreed within 0.13 meV per atom in nine of ten, but about one magnetic run in fifty ended in another state."}, "notes": ["The moments are spins alone, and a site's is that within a sphere whose radius is about 0.4 of its atom's shortest bond.", "A label such as F2 counts that element's sites, in the structure's order.", "The values with spin–orbit coupling rest on a further run, with no atom moved and the spins started along c. All the others leave it out.", "In our tests on five chlorides and bromides, the gap in r²SCAN with a U was up to 1.5 eV too narrow. We have tested no fluoride, whose gap may be several eV too narrow.", "Where Cu is beyond divalent, the gap and the moments can be false: r²SCAN with a U gave both to LaCuO₃, whose films are paramagnetic metals (Wang et al., arXiv:2504.07369, 2025)."], "caution": "Some of these results are doubtful; see the notes after them.", "structure": {"cell": {"a": 3.975, "b": 5.529, "c": 7.777, "alpha": 84.73, "beta": 88.83, "gamma": 84.53}, "sites": [["Ca", "2i", 0.4904, 0.4807, 0.2613], ["Pb", "1a", 0, 0, 0], ["Cu", "1b", 0, 0, 0.5], ["F", "2i", 0.0356, 0.3233, 0.7557], ["F", "2i", 0.0609, 0.1867, 0.288], ["F", "2i", 0.3987, 0.7653, 0.4799], ["F", "2i", 0.5113, 0.7299, 0.9834]], "relaxed_in": "r²SCAN+U (U = 3 eV on Cu)", "starting_structure": "a calculated one from the Alexandria database"}, "values": {"magnetic_order": "ferromagnetic", "kind_of_order_is_decided_in_this_method": false, "net_moment_μB_per_formula_unit": 1.0, "magnetisation_T": 0.069, "site_moments_μB": {"Cu": 0.79, "F2": 0.05, "F3": 0.05}, "with_spin_orbit": {"sizes_of_spin_moments_μB": {"Cu": 0.79}, "net_spin_moment_μB_per_formula_unit": 1.0}, "without_it_on_the_same_k_points": {"sizes_of_spin_moments_μB": {"Cu": 0.79}, "net_spin_moment_μB_per_formula_unit": 1.0}, "list_of_orders": [{"order": "spins opposed in none of the Cu–Cu pairs at 3.97 Å, all at 5.53 Å and all at 7.78 Å", "energy_meV_per_magnetic_atom": -0.1}, {"order": "spins opposed in none of the Cu–Cu pairs at 3.97 Å, all at 5.53 Å and none at 7.78 Å", "energy_meV_per_magnetic_atom": -0.1}, {"order": "spins opposed in none of the Cu–Cu pairs at 3.97 Å, none at 5.53 Å and all at 7.78 Å", "energy_meV_per_magnetic_atom": 0.0}, {"order": "parallel spins", "energy_meV_per_magnetic_atom": 0}, {"order": "spins opposed in all of the Cu–Cu pairs at 3.97 Å, none at 5.53 Å and all at 7.78 Å", "energy_meV_per_magnetic_atom": 0.0}]}, "ground_state": {"method": "r²SCAN+U", "program": "dft", "energy_above_hull_meV_per_atom": 64}, "notes_on_the_results": {"notes": ["By their coarse meshes of k-points, the list's energies can be several meV off.", "The lowest orders that were compared lie within 1 meV per magnetic atom of each other, so in this method the crystal would order only below about 10 K, if at all, unless other pairs of spins couple more strongly.", "The magnetic order is undecided, since the lowest states are too close to rank with confidence. One of them has opposed spins and no net moment, and the values are for another.", "No state is clearly lower than this one, of those found from nine collinear starts. The list's distances and energies, per Cu, are from rougher runs with fewer k-points, on the structure relaxed from parallel spins. With the full k-points, and relaxed only where that promised a gain, the best other state lies 0.1 meV per Cu lower. That is so slight that parallel spins are shown by convention. The list leaves out further states, from +0.1 up.", "The electrons with a U may settle in several states, and this is the lowest that a search found in this cell."]}}